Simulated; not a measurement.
{"formula": "C8H8N2Br2", "space_group": "C2/m", "property": "band gap", "method": {"name": "HSE06, without phonons or spin–orbit coupling, but for the values that name the coupling", "program": "dft", "known_error": "In our tests on crystals of molecules or rare-gas atoms, HSE06's gap was 2 to 4.6 eV narrower than our G₀W₀'s and 3.8 narrower than one measured band gap, though 0.3 above one edge of absorption."}, "notes": ["HSE06's band edges were sought on its k-mesh, at points where the ground state's bands lie at or near their edges, and where its own levels pointed to a narrower gap. So a place that symmetry doesn't fix is usually taken from those bands, and is only rough.", "Coordinates of k are in the reciprocal axes of the conventional cell."], "structure": {"cell": {"a": 11.804, "b": 6.684, "c": 6.339, "beta": 111.48}, "sites": [["C", "4i", 0.1083, 0, 0.21], ["C", "4i", 0.2133, 0, 0.1416], ["C", "8j", 0.0314, 0.189, 0.1291], ["H", "8j", 0.0358, 0.1929, 0.7898], ["H", "8j", 0.0883, 0.3219, 0.1817], ["N", "4i", 0.294, 0, 0.0798], ["Br", "4i", 0.1774, 0, 0.5477]], "relaxed_in": "r²SCAN+rVV10", "starting_structure": "a measured one from the Crystallography Open Database"}, "values": {"band_gap_eV": 5.12, "gap_type": "indirect", "valence_top_at": "near k = (0.75, 0, −0.57)", "conduction_bottom_at": "near k = (0.4, 0.02, 0.07)", "least_direct_gap_eV": 5.17, "least_direct_gap_at": "near k = (0.48, 0, 0.06)", "band_gap_with_spin_orbit_eV": 5.04}, "ground_state": {"method": "r²SCAN+rVV10", "program": "dft", "energy_above_hull_meV_per_atom": 378, "band_gap_eV": 4.11, "magnetic_order": "none"}, "notes_on_the_results": {"notes": ["The gap with spin–orbit coupling is HSE06's, less the 0.08 eV that the coupling takes from the gap in r²SCAN on this structure.", "The remaining notes are on the crystal's structure and ground state.", "Its volume ends 5% smaller than in the measured structure from which it began. The calculation leaves out thermal and zero-point expansion."]}, "run_times": {"this_property": ["HSE06 single point with band energies (20 atoms, 24 k-points, bands at 7 k-points): 10 s on 16 vCPUs (Intel Xeon).", "r²SCAN single point (20 atoms, 48 k-points): 7 s on 4 vCPUs (AMD EPYC).", "r²SCAN single point (20 atoms, 180 k-points): 6 s on 16 vCPUs (AMD EPYC).", "r²SCAN single point with band energies, 3 runs (20 atoms, 48 k-points): from 4 s (bands at 45 k-points) to 7 s (bands at 85 k-points) on 16 vCPUs (AMD EPYC), summing to 17 s.", "r²SCAN+SOC single point with band energies (20 atoms, 48 k-points, with a search for the band edges over many further k-points): 8 s on 16 vCPUs (AMD EPYC).", "Together these used 11 vCPU-minutes.", "Of these, the runs added for a study of the band edges with spin–orbit coupling (methods run: r²SCAN, r²SCAN+SOC) used 8.7 vCPU-minutes.", "A calculation may also rest on runs that weren't added for it."]}}